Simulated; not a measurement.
{"film": "amorphous InGaZnO₄", "defect": "one added H", "method": "Plane-wave PAW DFT in VASP 6.6.1, with the potentials In_d, Ga_d_GW, Zn, O and H, at 450 eV, in a periodic amorphous cell of about 72 metal atoms, made self-consistent at the one k-point (¼, ¼, ¼). Each run begins with a rough one in PBEsol, which in a charged cell gives a BRMIX warning, as it starts from neutral atoms. Every run is a single point at a structure that r²SCAN relaxed in our DFT code, in a cell that a learned potential had quenched. A defect's structure is a minimum from a search about one site. It needn't be the lowest there, nor its charge the stable one. The cell has one defect for about 100 O, and a uniform background cancels any charge. Its O are matched to the perfect film's by the least movement, which also names any vacant site, and a distance from the defect is from the nearest of that site and its H. r²SCAN and LAK are meta-GGAs, and HSE06 is a screened hybrid. A shift is a core electron's binding energy, as XPS sees it, less its element's mean in the perfect cell. An initial-state shift has no hole, and is that of the depth of r²SCAN's 1s level, for the metals too. A shift with the hole comes from the cost in total energy of taking an electron from one atom's O 1s, In 3d, Ga 2p or Zn 2p shell and out of the cell, while the valence electrons relax, without spin, and the atoms and the other core electrons are held. That cost less the 1s level's depth is set against its mean over eight O, or two atoms of that metal, drawn at random from the perfect cell, and the difference is added to the initial-state shift. A defect's cell is aligned with the perfect one on the levels of the half of the atoms that lie furthest from the defect. The atoms described are any hydroxyl's O, the nearest metal to any H on metal and, where electrons are trapped, the nearby metal or pair of metals whose spheres gain most s electrons in r²SCAN. Beside an H, those must also match the metals that hold the electrons in our DFT code. If that leaves no O or no metal, the most changed one is added, which is that within 4 Å whose 1s level the defect moves most, up or down. In, Ga and Zn count as bonded to O within 2.65, 2.35 and 2.5 Å, and to H within 2.45, 2.2 and 2.25, and H to O within 1.3.", "film's_making": "The film is modelled by 8 cubic, periodic and stoichiometric cells of 168 atoms, with no surface and no hydrogen of their own. A learned potential cooled each from a melt, at 10 K/ps from 1,900 to 700 K, at no pressure. r²SCAN relaxed the cells to zero pressure, though a cube keeps a shear stress of about 1 GPa, and aged them: it put a vacancy (neutral, and +2) or a proton at each O, or a hydride beside each metal atom, relaxed, undid that and relaxed again, and kept any form that was over 0.04 eV lower with no O–O or metal–metal bond. A wider search can still find lower ones. A sputtered or ALD film isn't made so, and its structure may differ.", "known_errors": "An initial-state shift can have the wrong sign beside a defect: in our first 450 or so defects, r²SCAN's hole added 0.4 to 1.0 eV at a hydroxyl, and took 0.3 to 1.0 eV from a metal with trapped electrons, 0.2 ± 0.1 from a hydride's metal and 0.1 ± 0.2 from an O beside a vacancy. Beside a charged defect that was alone, with no free carriers, the shifts would be roughly 0.2 eV higher for each positive charge and lower for each negative one, which can be 100% of them, and that isn't added. The few drawn atoms leave the zero of the shifts with a hole unsure by about 0.04 eV, or 8% of a shift of 0.5 eV. In five defects' cells, a cutoff of 600 eV or four k-points moved r²SCAN's shifts by at most 0.01 eV, or 2% of their mean size. Between gases, such shifts were within about 5% of those of PySCF with all electrons, though each metal had only two or three gases. No larger cell was tried, and no second code has repeated a film.", "lab_check": "Against hydroxyls' measured O 1s shifts in eight crystalline hydroxides and oxyhydroxides, r²SCAN's were 14% (0.16 eV) off on average, mostly too small, which passes our bar of 25%. LAK's and HSE06's were 12% off. In amorphous InGaZnO₄, ZnGa₂O₄ and ZnAl₂O₄, seven separations of O 1s from a metal's line, less the same in that metal's own oxide, were 92% (0.23 eV) off in r²SCAN, which misses that bar, though the sources themselves scatter by 0.1 to 0.3 eV. The shifts of metal–metal bonds in GaSe and InSe had the right sign and were 33% too small, but are too few for a test. No shift at a vacancy or a hydride was checked.", "series": "XPS shifts: added H atoms in amorphous InGaZnO₄", "cell": {"name": "cell 7, site 105", "atoms_with_no_defect": "In24 Ga24 Zn24 O96", "side_Å": 12.85, "film's_density_g/cm³": 5.84}, "charge": "−1", "hydrogen_is": "a hydroxyl", "atoms_within_4_Å_of_the_defect_or_described_below,_by_their_numbers_in_this_cell,_xyz_in_Å": "H 168: 0.00 0.00 0.00; O 105: -0.27 0.93 0.01; O 101: 0.22 -1.79 -0.60; Ga 28: -1.33 -1.15 -1.43; Ga 29: 0.40 1.58 -1.76; O 133: 1.95 0.64 -1.31; Zn 52: 2.10 -1.19 -0.33; In 5: 0.40 1.42 2.17; O 84: -0.91 0.37 -2.44; O 150: -2.51 -0.81 -0.03; Zn 48: -2.25 1.39 0.23; In 20: -1.42 -1.17 1.92; O 163: 1.62 2.57 0.75; O 121: -1.27 2.65 1.75; O 73: 3.37 0.05 0.92; Ga 25: 3.09 1.65 0.01; O 164: 1.58 0.00 3.28; O 98: 2.47 -2.52 1.11; O 125: -2.61 2.19 -1.47; O 144: 0.12 3.40 -1.57; O 120: -0.03 -2.68 2.70; In 21: 0.08 -3.88 -0.60; Zn 57: -0.35 3.92 0.47", "about_this_form": ["A wider search in r²SCAN has since found a lower form at this site and charge.", "In r²SCAN this form's highest filled level lies over the conduction edge or within 0.3 eV of it, so in a larger cell the band may take its electrons.", "Its H is bonded as at charge +1, and metals nearby trap the two further electrons. Except in Ga-rich films with no In, such forms nearly always lie over their site's form at +1 in HSE06, even with the Fermi level at the conduction edge.", "The film doesn't go back once this defect is undone, so its changes include a lasting rearrangement."], "atoms": [{"line": "O 1s of atom 105", "is": "a hydroxyl's O", "neighbours_(and_how_many_O_each_metal_has)": "Ga at 2.00 Å (5 O), Zn at 2.04 Å (5 O), In at 2.31 Å (5 O); H at 0.972 Å", "from_the_defect_Å": 0.97, "in_the_perfect_film": "Zn at 2.01 Å (5 O), In at 2.06 Å (5 O), In at 2.06 Å (5 O)", "moved_from_there_Å": 1.19, "initial-state_shift_in_r²SCAN_eV": 0.48, "of_which_the_change_from_the_perfect_film_eV": 1.06, "shift_with_the_hole_eV": {"r²SCAN": 0.84, "LAK": 0.9, "HSE06": 0.75}}, {"line": "In 3d of atom 20", "is": "a metal with a share of the trapped electrons", "neighbours": "O at 2.19, 2.21, 2.27 and 2.40 Å; nearest metal Zn at 3.09 Å", "from_the_defect_Å": 2.66, "in_the_perfect_film": "O at 2.06, 2.10, 2.15, 2.20 and 2.26 Å; nearest metal Zn at 3.02 Å", "moved_from_there_Å": 0.39, "s_electrons_gained_in_r²SCAN": 0.18, "initial-state_shift_in_r²SCAN_eV": 0.27, "of_which_the_change_from_the_perfect_film_eV": 0.3, "shift_with_the_hole_eV": {"r²SCAN": -0.7, "LAK": -0.68, "HSE06": -0.88}}], "other_atoms_within_4_Å": {"columns": "the atom (and its neighbours), its distance from the defect in Å, its initial-state shift in r²SCAN, and the change in that from the perfect film, in eV", "rows": ["O 101 (InGaZn) 1.90 0.26 0.21", "Ga 28 (4 O) 2.26 0.08 0.15", "Ga 29 (5 O, was 4 O) 2.40 0.19 -0.37", "O 133 (InGa2Zn) 2.44 0.02 -0.24", "Zn 52 (5 O) 2.44 -0.11 0.13", "In 5 (5 O) 2.62 0.15 0.43", "O 84 (Ga3Zn) 2.63 0.26 -0.35", "O 150 (InGaZn2) 2.64 0.27 0.25", "Zn 48 (5 O) 2.66 -0.47 0.02", "O 163 (In2GaZn) 3.13 -0.46 -0.17", "O 121 (In2Zn2) 3.42 -0.20 0.10", "O 73 (In2GaZn) 3.49 -0.33 0.00", "Ga 25 (5 O) 3.51 -0.28 -0.02", "O 164 (In3Zn) 3.64 -0.01 0.02", "O 98 (InGaZn2) 3.70 -0.82 -0.04", "O 125 (InGaZn) 3.70 -0.98 -0.10", "O 144 (InGa2Zn) 3.75 0.34 -0.21", "O 120 (InGaZn2) 3.80 -0.28 -0.22", "In 21 (4 O, was 5 O) 3.93 -0.14 0.19", "Zn 57 (5 O) 3.97 0.04 0.00"]}, "initial-state_shifts_in_r²SCAN_of_the_cell's_95_O_other_than_a_hydroxyl's": {"mean_change_from_the_perfect_film_of_the_12_within_4_Å_eV": -0.06, "greatest_eV": {"here": 0.78, "at_the_same_sites_in_the_perfect_film": 0.81}, "number_over_+0.8_eV": {"here": 0, "at_the_same_sites_in_the_perfect_film": 1}}, "rough_addition_to_the_shifts_beside_the_defect_if_it_were_alone,_with_no_background_or_free_carriers,_as_a_point_charge_in_the_film's_calculated_static_permittivity_eV": -0.2, "mean_seconds_for_one_hole_on_16_vCPUs,_with_the_last_two_starting_from_r²SCAN's_orbitals": {"the start in PBEsol": 255, "r²SCAN": 430, "LAK": 634, "HSE06": 2891}, "run_times": ["r²SCAN ground state, with core levels and field gradients, in VASP, 2 runs (168 to 169 atoms): 541 to 661 s each on 16 vCPUs (AMD EPYC).", "single points with a core hole in r²SCAN, then LAK, then HSE06, in VASP, 2 runs (169 atoms): 4,019 to 4,404 s each on 16 vCPUs (AMD EPYC, Intel Xeon).", "LAK ground state, with core levels and field gradients, in VASP (169 atoms): 747 s on 16 vCPUs (Intel Xeon).", "HSE06 ground state, with core levels and field gradients, in VASP (169 atoms): 3,250 s on 16 vCPUs (AMD EPYC)."]}